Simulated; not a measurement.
{"formula": "Ag2MgSiSe3S", "space_group": "Cm", "property": "elastic stiffness", "method": {"name": "r²SCAN, from the stresses under strains of about 1% with the atoms relaxed, at 0 K", "program": "dft", "known_error": "In our tests of r²SCAN on semiconductors and insulators without moments, the bulk modulus was typically 6% from the measured one (167 crystals), and the shear modulus 4%, mostly too high (57)."}, "notes": ["The constants are the independent ones, in Voigt's notation, with x along a and y in the plane of a and b.", "The first three moduli are a polycrystal's, as Hill's means of Reuss's and Voigt's bounds, and they give the sound speeds and the Debye temperature. The hydrostatic bulk modulus is a single crystal's, in the limit of zero pressure. The minimum conductivity is Cahill's estimate of what vibrations alone would carry in the same solid fully disordered, at high temperature, and isn't the crystal's.", "An elastically stable crystal can still have unstable vibrations.", "The remaining notes are on the crystal's structure and ground state.", "r²SCAN puts Cu's and Ag's filled d levels too high, so such a compound's gap is typically 0.6 to 1.1 eV too narrow, and can close."], "structure": {"cell": {"a": 7.998, "b": 8.095, "c": 7.183, "beta": 123.52}, "sites": [["Ag", "4b", 0, 0.2327, 0], ["Mg", "2a", 0.4898, 0, 0.482], ["Si", "2a", 1.0006, 0, 0.4858], ["Se", "2a", 0.6573, 0, 0.2548], ["Se", "4b", 0.1082, 0.2273, 0.7121], ["S", "2a", 0.1167, 0, 0.2787]], "relaxed_in": "r²SCAN", "starting_structure": "a calculated one from the Open Quantum Materials Database"}, "values": {"bulk_modulus_GPa": 55.6, "shear_modulus_GPa": 15.7, "young_modulus_GPa": 43.1, "poisson_ratio": 0.37, "elastically_stable": true, "elastic_constants_GPa": {"C11": 81.7, "C12": 37.3, "C13": 47.5, "C22": 80.5, "C23": 48.2, "C33": 72.3, "C44": 18.1, "C55": 20.4, "C66": 10.0, "C15": -0.7, "C25": -0.6, "C35": -0.5, "C46": -0.2}, "density_g_per_cm3": 4.6, "hydrostatic_bulk_modulus_GPa": 55.6, "bulk_modulus_bounds_GPa": [55.6, 55.6], "shear_modulus_bounds_GPa": [15.0, 16.5], "universal_anisotropy_index": 0.5, "bulk_over_shear_modulus": 3.54, "young_moduli_along_x_y_z_GPa": [49.8, 47.7, 33.6], "linear_compressibilities_along_x_y_z_per_TPa": [6.11, 6.18, 5.7], "longitudinal_sound_speed_km_per_s": 4.08, "transverse_sound_speed_km_per_s": 1.85, "mean_sound_speed_km_per_s": 2.08, "debye_temperature_K": 214, "minimum_lattice_thermal_conductivity_W_per_m_K": 0.52}, "ground_state": {"method": "r²SCAN", "program": "dft", "energy_above_hull_meV_per_atom": 53, "magnetic_order": "none"}, "run_times": {"this_property": ["r²SCAN relaxation in a fixed cell for the elastic constants, 9 runs (8 atoms, 100 k-points): from 7 s (2 steps) to 54 s (5 steps) on 16 vCPUs, summing to 2.9 min."]}}